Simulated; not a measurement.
{"formula": "MgZnSe2", "space_group": "Pna2_1", "property": "point defect", "of": {"defect": "Mg on Zn's site"}, "method": {"name": "DD-RSH-CAM supercell at one k-point, with the atoms held where r²SCAN+rVV10 left them after a search in PBEsol, and corrected for its size", "program": "VASP 6.6.1, with our DFT code for the band gap and the permittivities, and pydefect 0.10.1 for the correction"}, "notes": ["Charges from +2 to −2 were calculated, in a supercell of 48 atoms whose images lie 9.7 Å apart. There, at one mean-value k-point, away from Γ, VASP relaxed 17 defect structures with PBEsol, and then, with r²SCAN+rVV10, the best at each charge that the defect held. A relaxation stops, often at its first step in the second functional, once it is predicted to gain under 4 meV more in the first or 8 meV in the second, and that gain is counted. One that runs out of steps may have up to 50 meV left. The size correction (after Kumagai and Oba) uses a static permittivity of 7.7 to 8.1 by axis.", "An electron that might trap itself beside it wasn't sought. Only the nearest neighbours are listed, so longer bonds may be left out.", "The remaining notes are on the crystal's structure and ground state.", "The gap in r²SCAN+rVV10 is typically 20 to 30% too narrow, by our tests."], "caution": "Some of these results are doubtful; see the notes after them.", "values": {"host_band_gap_eV": 3.91, "stable_charges": [0], "transition_levels": []}, "structure": {"cell": {"a": 7.081, "b": 8.201, "c": 6.677}, "sites": [["Mg", "4a", 0.0867, 0.1235, 0], ["Zn", "4a", 0.0802, 0.6258, 0.0021], ["Se", "4a", 0.0743, 0.6182, 0.3691], ["Se", "4a", 0.0912, 0.1324, 0.3847]], "relaxed_in": "r²SCAN+rVV10", "starting_structure": "a calculated one from the Alexandria database"}, "ground_state": {"method": "r²SCAN+rVV10", "program": "our DFT code", "energy_above_hull_meV_per_atom": 24, "magnetic_order": "none"}, "notes_on_the_results": {"notes": ["VASP then ran DD-RSH-CAM on two of the defect's structures and on the perfect cell, with the atoms held. Those are the states that were stable in r²SCAN or might become so, and the hybrid hasn't tested any other charge. The valence-band top is the perfect cell's highest level, moved by r²SCAN's step from its k-point to the true top, and the gap of 3.9 eV is DD-RSH-CAM's by our DFT code. DD-RSH-CAM's share of exact exchange falls from 100% at short range to 20% at long range, which is the inverse of the crystal's electronic permittivity, and is half way between at 0.4 Å.", "The defect is neutral at every Fermi level, with no level found in the gap. No positive state was found to be stable in the gap (though the crossing (+2/0) lies only 0.13 eV inside the valence band). No negative state was found to be stable in the gap.", "Counting from the valence-band top, the study from r²SCAN+rVV10's energies, in HSE06's gap of 3.1 eV, has no level in the gap.", "At a charge of 0, it has 4 Se at 2.55 Å, where Zn had 4 Se at 2.45 Å.", "At a charge of +2, DD-RSH-CAM leaves a force of 0.8 eV/Å, net of any in the perfect cell, on an atom of a localised state that misses being stable by 0.27 eV, so that state might gain up to some tenths of an eV by relaxing."], "on_the_method": {"known_error": "This sort of defect wasn't checked systematically, but donors' levels deeper than 0.1 eV were 0.4 eV from measured ones on average, and anion vacancies' 0.2 eV."}}, "run_times": {"this_property": ["Our DFT code, r²SCAN DFPT permittivity and Born charges with their ground state (16 atoms, 48 k-points, further k-points of its own for the field's response): 79 s on 16 vCPUs (AMD EPYC).", "Our DFT code, RPA@r²SCAN dielectric matrix at one q-point with its ground state (16 atoms, 2 k-points, 1,617 empty bands, 150 eV screening cutoff): 50 s on 16 vCPUs (AMD EPYC).", "Our DFT code, DD-RSH-CAM single point (16 atoms, 36 k-points): 2.3 min on 16 vCPUs (AMD EPYC).", "Our DFT code, r²SCAN single point, 2 runs (16 atoms): 19 s (36 k-points) and 34 s (96 k-points) on 4 vCPUs (AMD EPYC).", "Our DFT code, r²SCAN single point with band energies (16 atoms, 36 k-points, bands at 72 k-points): 19 s on 16 vCPUs (AMD EPYC).", "Our DFT code, r²SCAN single point with band energies (16 atoms, 36 k-points, bands at 5 k-points): 22 s on 4 vCPUs (AMD EPYC).", "Our DFT code, HSE06 single point (16 atoms, 36 k-points): 2.2 min on 16 vCPUs (AMD EPYC).", "Our DFT code, r²SCAN single point with band energies (16 atoms, 54 k-points, bands at 4 k-points): 27 s on 4 vCPUs (AMD EPYC).", "Our DFT code, r²SCAN DFPT Γ-point phonons, permittivity and Born charges with their ground state (16 atoms, 48 k-points, further k-points of its own for the field's response): 2.1 min on 16 vCPUs (AMD EPYC).", "pydefect, finite-size charge corrections, 20 runs: 2 to 6 s each on 4 vCPUs, summing to 69 s.", "Its runs, timed or not, include those on the perfect crystal, and the semilocal search for the defect's structures."]}}